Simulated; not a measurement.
{"formula": "MgZrNi2", "space_group": "P4/mmm", "property": "optical response and colour of a metal", "method": {"name": "r²SCAN", "program": "dft", "known_error": "In our tests on 21 metals, its reflectance near 633 nm missed the measured one by 4 percentage points in the median, but by 19 to 28 in copper, TiN and AuAl₂, and in an earlier test by 38 in VN."}, "notes": ["The spectrum is that of independent particles, without local fields or spin–orbit coupling. The free electrons' damping isn't calculated, but taken as 0.1 eV. The transitions between bands are smeared by 0.1 eV, and their lifetimes, which would smooth peaks and dips, are left out.", "A reflectance is a flat surface's at normal incidence, and the colour is that of its mirror reflection in daylight. They and ε are means over polarisations. The film is free-standing and has that mean ε, and the sunlight is AM1.5G. The sphere is far smaller than the wavelength, and a value for a range is a mean over photon energy. The dip is the lowest clear local minimum from 390 to 750 nm, and its place is only rough.", "The lowest plasmon is taken as the first energy at which ε₁ rises through zero with an ε₂ under 2, or under 5 if that zero is sharp. The strongest peak of energy loss can lie far higher. Over 8 eV ε₁ often grazes zero, so the plasmon can be many eV wide, and another zero could have counted. Its energy hasn't been tested against measurement."], "caution": "The crystal's structure or ground state is in some doubt; see the notes after the results.", "values": {"unscreened_plasma_energy_of_free_electrons_eV": 5.51, "least_unscreened_plasma_energy_over_polarisations_eV": 5.42, "polarisation_of_plasmon_and_onset": "none, as they are those of the mean ε", "lowest_plasmon_eV": 13.66, "interband_onset_eV": null, "reflectance_percent": {"450 nm": 45, "550 nm": 44, "633 nm": 45, "650 nm": 47}, "permittivity_at_633_nm": {"ε1": 0.15, "ε2": 12}, "dip_in_reflectance": {"wavelength_nm": 580, "reflectance_percent": 43}, "interband_ε2": {"0.5 eV": 54, "0.75 eV": 26, "1 eV": 18, "1.25 eV": 15, "1.5 eV": 13, "2 eV": 12, "3 eV": 13, "5 eV": 8.0}, "colour_CIELAB": {"L*": 72, "a*": 0, "b*": -1, "C*": 1}, "sunlight_absorbed_by_an_opaque_piece_percent": 42, "daylight_through_a_10_nm_film_percent": 33, "width_of_hyperbolic_range_eV": 0.0, "absorption_of_a_small_sphere_in_water_um2_per_um3": {"400 to 700 nm": 17, "700 to 1350 nm": 7.9}, "mean_interband_ε2_from_800_to_2500_nm": 22}, "structure": {"cell": {"a": 3.155, "c": 6.229}, "sites": [["Mg", "1a", 0, 0, 0], ["Zr", "1b", 0, 0, 0.5], ["Ni", "2h", 0.5, 0.5, 0.2629]], "relaxed_in": "r²SCAN", "starting_structure": "a calculated one from the Alexandria database"}, "ground_state": {"method": "r²SCAN", "program": "dft", "energy_above_hull_meV_per_atom": 91, "magnetic_order": "none"}, "notes_on_the_results": {"notes": ["The free electrons' plasma energy is 5.51 eV (5.4 across c and 5.7 along c). The mean ε₁ first rises through zero at 1.95 eV, but with an ε₂ of 12 that is too damped to count as a plasmon. The lowest zero that is sharp, or has little loss, is the plasmon at 13.66 eV.", "The mean ε₂ of the transitions between bands is already over 1 at 0.3 eV, the lowest energy that is looked at, so no onset is given. A clear window, in which it stays under 1 just above the plasmon, is looked for only where the plasmon lies under 5 eV.", "At 633 nm, by axis, ε is −0.10 + 14i across c and 0.64 + 9.6i along c. Depending on the polarisation, it reflects 48% across c and 40% along c, a contrast of 7 points by the unrounded values.", "The absorption of a small sphere of it in water has no strong, clear peak between 0.5 and 5 eV, but rises to 67 μm² per μm³ by 5 eV. The sphere's plasmon needs ε₁ near −3.5 and a small ε₂.", "From 3.28 eV to 3.76 eV, ε₁ is negative for one polarisation and positive for another, and that is the widest of several such stretches. But to count as hyperbolic it has to be larger in size than ε₂ in both, and no such range is 0.05 eV wide. Within that stretch it comes nearest at 3.40 eV, where ε is 2.4 + 13i across c and −2.1 + 12i along c.", "The remaining notes are on the crystal's structure and ground state.", "Another structure of this formula, one from the Materials Project in space group Fm-3m, lies 52 meV per atom below the crystal."]}, "run_times": {"this_property": ["r²SCAN single point with independent-particle optics (4 atoms, 968 k-points, 484-point k-mesh for the optics, 66 bands, k·p interpolation between the k-points): 41 s on 4 vCPUs (Intel Xeon)."]}}